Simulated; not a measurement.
{"formula": "Sr2LaMg", "space_group": "P4mm", "property": "magnetic ground state among collinear orders", "method": {"name": "r²SCAN", "program": "dft", "known_error": "On metals with no moment on V to Ni or in an f shell in our tests, it told rightly whether a magnet has a net moment or is an antiferromagnet in 4 of 7, gave moments to 7 of 18 that have no magnetic order, and made weak magnets' moments several times too large. Its competing phases and elements may have used any of our builds. Put on one zero, their energies agreed within 0.13 meV per atom in nine of ten, but about one magnetic run in fifty ended in another state."}, "notes": ["The moments are spins alone, and a site's is that within a sphere whose radius is about 0.4 of its atom's shortest bond.", "A label such as Sr1 counts that element's sites, in the structure's order.", "The polarisation is averaged over about 0.1 eV.", "r²SCAN can give a metal moments that are too large, or that the real one lacks, and can choose the wrong order."], "caution": "Some of these results are doubtful; see the notes after them.", "values": {"magnetic_order": "ferromagnetic", "kind_of_order_is_decided_in_this_method": true, "net_moment_μB_per_formula_unit": 1.29, "magnetisation_T": 0.087, "site_moments_μB": {"Sr1": 0.04, "Sr2": 0.16, "La": 0.36}, "spin_polarisation_at_fermi_level_percent": 44, "list_of_orders": [{"order": "parallel spins", "energy_meV_per_magnetic_atom": 0}, {"order": "spins opposed in none of the La–La pairs at 4.12 Å and half at 10.17 Å", "energy_meV_per_magnetic_atom": 32}, {"order": "spins opposed in none of the La–La pairs at 4.12 Å and all at 10.17 Å (0.3 μB on La)", "energy_meV_per_magnetic_atom": 46}, {"order": "spins opposed in half of the La–La pairs at 4.12 Å and all at 10.17 Å (0.2 μB on La)", "energy_meV_per_magnetic_atom": 71}]}, "structure": {"cell": {"a": 4.122, "c": 10.166}, "sites": [["Sr", "1a", 0, 0, 0], ["Sr", "1b", 0.5, 0.5, 0.3292], ["La", "1a", 0, 0, 0.6093], ["Mg", "1b", 0.5, 0.5, 0.7855]], "relaxed_in": "r²SCAN", "starting_structure": "a calculated one from the Alexandria database"}, "ground_state": {"method": "r²SCAN", "program": "dft", "energy_above_hull_meV_per_atom": 62}, "notes_on_the_results": {"notes": ["By their coarse meshes of k-points, the list's energies can be several meV off.", "This is the lowest state found from eight collinear starts. The list's distances and energies, per La, are from rougher runs with fewer k-points, on the structure relaxed from parallel spins. With the two compared states relaxed and with the full k-points, the best other state of short period (spins opposed in none of the pairs at 4.12 Å and all at 10.17 Å) lies 45 meV per La higher. Most of the moment lies outside the spheres of the atoms that count as magnetic, so these energies aren't couplings between those atoms' spins. An order that turns over less often, as with two layers up and two down, or unevenly, as with one spin in four, lies closer to parallel spins, at +32 meV per La in the rougher runs, but isn't counted as the best other state. The list leaves out the state without moments, which lies at +86."]}}